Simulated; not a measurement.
{"material": "amorphous SiO₂/largely crystalline HfO₂ with an oxide layer of 75% Ga and 25% Ba", "family": "dipole layers between amorphous silica and largely crystalline hafnia", "design": {"dopant": "Ga", "codopant": "Ba", "share": 25}, "added_cations_1e14_per_cm2": {"Ba": 1.81, "Ga": 5.44}, "method": "Learned potentials made this structure. NEP89 quenched the two films, and PET-MAD relaxed them, and then, with every mass set to 25 u, melted the middle of the stack at 5000 K, held it at 3200 K for 4.5 ps, cooled it to 1400 K in 9 ps and then to 100 K, and relaxed it. r²SCAN at 500 eV (PAW, Γ point, dipole correction) then relaxed it for up to 12 steps, towards 0.12 eV/Å. Atoms tagged 0 stayed where the potentials put them, and those tagged 2 moved as one body. The undoped stacks' and crystalline oxides' values were calculated beforehand in the DFT code, with the same PAW files. A threshold shift is the vacuum step of a blank, which is the same stack with a layer of HfO₂, less this stack's.", "check_against_measurements": "This method missed its check: for six elements, differences between mean shifts were 0.32 V off, where 0.25 was allowed and predicting no change gives 0.44. That supports a large change's direction, and not its size. The other quantities are unchecked. No measured shift was compared for Ba. No measured shift was compared for Ga.", "limits": "There is no silicon channel, gate metal or fixed charge, and the layer was put at the interface by hand. The potentials have no explicit long-range electrostatics. PET-MAD's energies favour large dipoles more than r²SCAN's do, so it probably exaggerates differences between layers. The slab's free faces can set its gap. The melt's height is fixed by an assumed volume for each oxide, which the added thickness mostly repeats.", "note": "This is one small glass. Its step scatters from glass to glass by 0.6 to 1.2 V, depending on the layer, so only the mean of many is a prediction. A state's shares are as the DFT code divides it among the atoms, and another division would give other shares.", "zero_of_the_shifts": "The blank only adds HfO₂ to HfO₂, which should shift nothing, yet its vacuum step lies 0.26 ± 0.05 V from that of the stack with no layer, for an unknown cause. So the zero of these shifts is unsure by about that much, and those from the blank were mostly more negative than the measured ones.", "threshold_shift_of_all_cells_V": {"mean": -0.39, "standard_error": 0.079, "cells": 128, "mean_from_the_stack_with_no_layer": -0.126}, "r2SCAN": {"vacuum_step_hafnia_less_silica_eV": -1.361, "slab_gap_eV": 4.279, "highest_filled_state_shares": {"Si": 0.04, "O": 0.94, "Hf": 0.0, "Ga": 0.0, "Ba": 0.01}, "lowest_empty_state_shares": {"Si": 0.04, "O": 0.56, "Hf": 0.1, "Ga": 0.27, "Ba": 0.02}, "threshold_shift_V": 0.51, "largest_force_left_eV_per_angstrom": 0.119, "dopants": {"Ba": {"effective_coordination_number": 6.35, "oxygen_bond_angstrom": 2.827, "share_of_its_oxygens_on_Si": 0.69, "share_of_its_oxygens_on_Hf": 0.46}, "Ga": {"effective_coordination_number": 4.01, "oxygen_bond_angstrom": 1.869, "share_of_its_oxygens_on_Si": 0.36, "share_of_its_oxygens_on_Hf": 0.68}}, "Si_O_Si_bridges": 41, "oxygens_on_one_Si": 14, "O_O_bonds": 0}, "structure_from_the_learned_potentials": {"cell_angstrom": [10.5, 10.5, 29.0], "elements": "Si O Si O O O O O O Si O O O O Si Si O Si O Si O O O O Si O Si Si O O Si O O Si Si Si O O O Si O Si O O O Si Si Si Si O O O O O O O O O O O Si Si O O Si O O Si O O O O O O O Hf Hf O O Hf O O O Hf O O Hf O Hf O O Hf O Hf O O Hf Hf O O Hf O O Hf O O O O Hf Hf Hf O O O O O Hf O Hf O O O O O O O O Hf Hf O O O Hf Hf Hf O O O O O O Hf Hf O O Ga Ga O O O Ga O Ba Ba O O O Ga Ga O O Ga O", "tags": "0001010000110101000111100111100111110110010100100001100100011101111000111121211111212121212121111122121121212222111221222221121112212212122212221111111111111111111", "positions_angstrom": [[9.522, 5.212, 6.505], [1.116, 10.161, 7.715], [8.882, 2.516, 6.498], [0.123, 8.984, 12.501], [2.77, 6.05, 5.672], [7.275, 1.646, 15.046], [8.828, 3.955, 5.721], [6.67, 3.954, 9.071], [2.35, 8.626, 5.79], [1.227, 9.735, 6.126], [8.154, 8.28, 12.629], [8.282, 3.662, 13.84], [7.623, 1.512, 6.231], [4.451, 8.311, 10.127], [9.323, 7.994, 6.444], [2.521, 5.224, 9.084], [2.025, 3.406, 5.41], [4.542, 7.228, 8.955], [2.175, 1.933, 7.46], [1.562, 9.186, 11.716], [7.455, 1.606, 10.37], [0.551, 1.774, 9.494], [0.572, 3.021, 11.876], [5.944, 7.46, 8.137], [6.15, 8.318, 6.757], [2.557, 8.177, 12.432], [8.413, 5.187, 14.336], [0.304, 7.643, 9.361], [2.93, 0.487, 9.487], [8.635, 5.38, 7.872], [1.447, 2.0, 6.003], [6.632, 9.57, 10.377], [7.069, 1.636, 17.791], [6.899, 7.623, 13.418], [8.73, 2.246, 14.535], [0.371, 3.2, 10.286], [1.71, 0.561, 5.282], [4.864, 2.444, 10.627], [5.673, 7.909, 12.385], [3.375, 7.465, 6.24], [9.518, 6.581, 5.662], [6.845, 0.821, 16.353], [7.717, 8.217, 6.337], [3.948, 5.833, 9.652], [3.365, 7.484, 7.866], [2.111, 4.739, 6.386], [9.32, 8.643, 11.609], [8.258, 4.146, 8.847], [6.875, 0.624, 7.397], [3.033, 4.495, 7.681], [9.944, 7.774, 7.95], [5.358, 0.192, 16.402], [9.531, 1.241, 13.55], [5.924, 9.937, 6.849], [8.842, 2.826, 8.096], [9.095, 9.98, 10.698], [4.935, 7.755, 5.785], [0.576, 4.932, 6.884], [10.242, 9.147, 5.756], [9.689, 7.396, 10.574], [7.829, 0.064, 9.904], [6.182, 2.439, 9.7], [5.98, 1.523, 8.389], [1.34, 6.388, 9.192], [5.365, 9.025, 11.241], [9.464, 4.066, 10.045], [7.19, 6.048, 13.689], [1.67, 0.915, 8.613], [10.326, 1.927, 6.126], [8.086, 10.448, 8.242], [1.768, 4.1, 9.995], [1.202, 8.83, 10.115], [8.011, 10.146, 16.504], [10.211, 9.219, 17.947], [1.451, 4.662, 23.713], [1.124, 2.876, 16.103], [8.456, 6.107, 22.183], [8.622, 8.953, 19.921], [7.236, 7.195, 17.736], [10.238, 7.731, 19.538], [9.84, 5.852, 13.9], [10.345, 4.183, 18.144], [6.699, 2.271, 21.707], [10.196, 2.688, 19.636], [1.444, 2.218, 23.65], [4.82, 8.811, 19.849], [3.2, 3.514, 23.289], [3.168, 1.026, 18.109], [6.701, 3.521, 23.294], [2.37, 3.367, 17.746], [4.954, 9.912, 23.71], [3.07, 2.431, 19.561], [10.198, 7.514, 21.692], [1.48, 10.374, 18.35], [1.268, 0.09, 16.242], [10.121, 6.619, 17.827], [8.605, 10.474, 18.541], [4.76, 10.269, 18.414], [6.704, 10.241, 21.896], [8.457, 9.919, 23.708], [6.652, 2.682, 19.529], [3.204, 4.985, 21.898], [1.464, 8.85, 19.766], [6.767, 7.941, 19.64], [10.201, 10.24, 21.886], [5.022, 1.134, 19.954], [3.199, 2.264, 21.702], [1.474, 1.082, 20.062], [4.954, 0.855, 22.188], [10.204, 8.768, 23.276], [1.452, 0.852, 22.175], [10.193, 2.268, 21.696], [3.181, 8.992, 17.92], [4.746, 3.589, 19.678], [8.399, 3.719, 19.629], [8.452, 2.226, 23.659], [4.954, 6.103, 22.186], [8.376, 1.253, 20.08], [3.206, 8.766, 23.28], [6.714, 7.519, 21.701], [3.208, 7.512, 21.697], [3.206, 10.237, 21.889], [4.948, 4.664, 23.718], [1.263, 4.771, 15.565], [6.7, 9.674, 18.58], [1.454, 7.471, 23.645], [1.81, 2.169, 14.402], [0.054, 6.33, 15.831], [8.45, 5.265, 18.173], [8.464, 7.475, 23.658], [6.703, 4.991, 21.904], [6.52, 4.464, 18.145], [8.452, 0.859, 22.181], [1.453, 6.098, 22.179], [3.164, 7.647, 19.525], [4.947, 2.221, 23.663], [1.489, 3.65, 20.104], [4.959, 7.472, 23.656], [8.453, 4.669, 23.714], [10.203, 4.985, 21.893], [5.159, 6.418, 20.004], [6.709, 8.769, 23.286], [10.2, 3.515, 23.285], [1.455, 9.912, 23.7], [10.268, 1.274, 18.215], [7.611, 8.27, 16.259], [1.592, 4.896, 18.673], [9.275, 8.069, 15.524], [8.447, 6.388, 19.944], [6.46, 8.294, 14.829], [0.758, 1.58, 13.013], [4.642, 10.281, 11.964], [1.491, 5.661, 12.64], [3.426, 9.511, 14.686], [8.543, 5.353, 15.988], [1.349, 7.807, 15.514], [1.365, 6.342, 19.968], [4.896, 5.142, 18.706], [0.15, 9.19, 15.983], [3.252, 5.929, 18.278], [9.692, 2.601, 15.787], [3.741, 0.996, 10.968], [1.924, 0.325, 12.053]]}, "structure_after_r2SCAN": {"cell_angstrom": [10.5, 10.5, 29.0], "elements": "Si O Si O O O O O O Si O O O O Si Si O Si O Si O O O O Si O Si Si O O Si O O Si Si Si O O O Si O Si O O O Si Si Si Si O O O O O O O O O O O Si Si O O Si O O Si O O O O O O O Hf Hf O O Hf O O O Hf O O Hf O Hf O O Hf O Hf O O Hf Hf O O Hf O O Hf O O O O Hf Hf Hf O O O O O Hf O Hf O O O O O O O O Hf Hf O O O Hf Hf Hf O O O O O O Hf Hf O O Ga Ga O O O Ga O Ba Ba O O O Ga Ga O O Ga O", "tags": "0001010000110101000111100111100111110110010100100001100100011101111000111121211111212121212121111122121121212222111221222221121112212212122212221111111111111111111", "positions_angstrom": [[9.522, 5.212, 6.505], [1.116, 10.161, 7.715], [8.882, 2.516, 6.498], [0.274, 9.014, 12.444], [2.77, 6.05, 5.672], [7.508, 1.674, 14.66], [8.828, 3.955, 5.721], [6.67, 3.954, 9.071], [2.35, 8.626, 5.79], [1.227, 9.735, 6.126], [8.254, 8.439, 12.576], [8.556, 3.613, 13.395], [7.623, 1.512, 6.231], [4.477, 8.356, 10.077], [9.323, 7.994, 6.444], [2.518, 5.236, 9.059], [2.025, 3.406, 5.41], [4.542, 7.228, 8.955], [2.175, 1.933, 7.46], [1.702, 9.096, 11.628], [7.476, 1.606, 10.362], [0.553, 1.776, 9.478], [0.666, 3.008, 11.825], [5.944, 7.46, 8.137], [6.15, 8.318, 6.757], [2.698, 8.057, 12.279], [8.745, 5.126, 13.907], [0.324, 7.637, 9.337], [2.966, 0.5, 9.436], [8.635, 5.38, 7.872], [1.447, 2.0, 6.003], [6.739, 9.526, 10.311], [7.44, 1.529, 17.385], [7.076, 7.553, 13.22], [8.973, 2.224, 14.154], [0.383, 3.213, 10.259], [1.71, 0.561, 5.282], [4.882, 2.414, 10.636], [5.809, 7.798, 12.227], [3.375, 7.465, 6.24], [9.518, 6.581, 5.662], [7.175, 0.767, 15.93], [7.717, 8.217, 6.337], [3.939, 5.842, 9.663], [3.365, 7.484, 7.866], [2.111, 4.739, 6.386], [9.449, 8.722, 11.565], [8.258, 4.146, 8.847], [6.875, 0.624, 7.397], [3.033, 4.495, 7.681], [9.944, 7.774, 7.95], [5.702, 0.131, 15.991], [9.74, 1.105, 13.276], [5.924, 9.937, 6.849], [8.842, 2.826, 8.096], [9.206, 10.058, 10.658], [4.935, 7.755, 5.785], [0.576, 4.932, 6.884], [10.242, 9.147, 5.756], [9.709, 7.457, 10.538], [7.899, 0.081, 9.894], [6.195, 2.433, 9.703], [5.98, 1.523, 8.389], [1.334, 6.374, 9.134], [5.479, 8.99, 11.162], [9.472, 4.067, 10.032], [7.496, 5.994, 13.31], [1.67, 0.915, 8.613], [10.326, 1.927, 6.126], [8.086, 10.448, 8.242], [1.787, 4.102, 9.96], [1.279, 8.798, 10.044], [8.372, 10.117, 16.012], [10.557, 9.136, 17.498], [1.846, 4.578, 23.258], [1.366, 2.845, 15.818], [8.851, 6.023, 21.728], [8.988, 8.882, 19.47], [7.613, 7.033, 17.35], [10.605, 7.651, 19.093], [10.185, 5.761, 13.484], [10.753, 4.067, 17.675], [7.094, 2.188, 21.252], [10.589, 2.588, 19.192], [1.839, 2.135, 23.195], [5.212, 8.728, 19.417], [3.594, 3.43, 22.834], [3.55, 0.913, 17.675], [7.096, 3.437, 22.838], [2.758, 3.273, 17.34], [5.349, 9.829, 23.254], [3.447, 2.339, 19.113], [10.593, 7.43, 21.237], [1.865, 10.271, 17.87], [1.606, -0.034, 15.782], [10.463, 6.514, 17.417], [8.977, 10.398, 18.078], [5.157, 10.178, 17.983], [7.099, 10.157, 21.441], [8.852, 9.835, 23.252], [7.03, 2.608, 19.099], [3.599, 4.901, 21.442], [1.855, 8.753, 19.275], [7.153, 7.837, 19.205], [10.595, 10.156, 21.431], [5.436, 1.041, 19.506], [3.594, 2.18, 21.246], [1.836, 0.989, 19.596], [5.349, 0.772, 21.732], [10.599, 8.684, 22.82], [1.846, 0.769, 21.72], [10.588, 2.184, 21.241], [3.603, 8.884, 17.444], [5.117, 3.501, 19.235], [8.795, 3.626, 19.181], [8.847, 2.142, 23.204], [5.349, 6.02, 21.731], [8.791, 1.164, 19.62], [3.6, 8.683, 22.824], [7.109, 7.436, 21.246], [3.602, 7.429, 21.242], [3.601, 10.153, 21.434], [5.343, 4.581, 23.262], [1.606, 4.727, 15.232], [7.092, 9.502, 18.034], [1.848, 7.387, 23.19], [2.076, 2.204, 14.112], [0.348, 6.26, 15.416], [8.814, 5.162, 17.741], [8.858, 7.392, 23.203], [7.098, 4.908, 21.449], [6.895, 4.342, 17.711], [8.847, 0.776, 21.726], [1.848, 6.015, 21.724], [3.563, 7.557, 19.061], [5.342, 2.138, 23.208], [1.872, 3.562, 19.681], [5.354, 7.388, 23.201], [8.848, 4.586, 23.259], [10.598, 4.902, 21.438], [5.545, 6.32, 19.546], [7.104, 8.685, 22.83], [10.594, 3.432, 22.83], [1.85, 9.829, 23.245], [10.671, 1.217, 17.717], [7.914, 8.216, 15.944], [1.986, 4.813, 18.249], [9.545, 7.98, 15.145], [8.836, 6.296, 19.52], [6.606, 8.091, 14.672], [0.968, 1.498, 12.841], [4.796, 10.236, 11.924], [2.098, 5.331, 12.584], [3.797, 9.249, 14.492], [8.861, 5.268, 15.562], [1.641, 7.714, 15.143], [1.755, 6.259, 19.515], [5.278, 5.043, 18.246], [0.435, 9.115, 15.505], [3.644, 5.84, 17.832], [9.936, 2.607, 15.392], [3.811, 0.914, 10.936], [2.116, 0.233, 11.939]]}, "run_times": ["melt and quench of 2 cells with the learned potential PET-MAD, 64 runs (163 atoms): 2,168 to 7,586 s each on 4 vCPUs (AMD EPYC, Intel Xeon).", "r²SCAN relaxation, 128 runs (163 atoms): 116 to 710 s each on 16 vCPUs (AMD EPYC, Intel Xeon).", "HSE06 single point, 4 runs (163 atoms): 454 to 679 s each on 16 vCPUs (AMD EPYC)."]}